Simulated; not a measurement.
{"formula": "Rb2NaInSb2", "space_group": "Ibam", "property": "spin–orbit splittings at the band edges", "method": {"name": "r²SCAN with spin–orbit coupling", "program": "dft", "known_error": "In our tests on 11 semiconductors with no atom heavier than tellurium, r²SCAN's split-off energies were typically 5% under the measured ones (in Carrier and Wei, arXiv:cond-mat/0403409), while its gaps are usually too narrow, and its spin splittings have had only one test against measurement (Sakano et al., arXiv:1205.3005)."}, "notes": ["The bands, and so the gap, were made self-consistent with spin–orbit coupling, with no atom moved.", "The crystal has an inversion, which with time reversal keeps every level twofold, so no band's spins are split.", "Coordinates of k are in the reciprocal axes of the conventional cell.", "The remaining notes are on the crystal's structure and ground state.", "Without spin–orbit coupling, a narrow gap in r²SCAN+rVV10 of a compound of Sb, Te, Hg or Tl can be too wide as well as too narrow.", "With spin–orbit coupling a gap in r²SCAN+rVV10 is usually too narrow, so it needn't be nearer the real one than the gap without."], "values": {"r²SCAN_gap_without_the_coupling_eV": 1.06, "r²SCAN_gap_with_the_coupling_eV": 0.92, "valence_top_at": "zone-boundary point k = (0, 1, 0)", "conduction_bottom_at": "near k = (0, 0.97, 0.19)", "valence_spin_splitting_meV": 0, "valence_spin_splitting_coefficient_α_eV_Å": 0, "conduction_spin_splitting_meV": 0, "conduction_spin_splitting_coefficient_α_eV_Å": 0}, "structure": {"cell": {"a": 7.223, "b": 16.509, "c": 7.247}, "sites": [["Rb", "8j", 0.2365, 0.171, 0], ["Na", "4a", 0, 0, 0.25], ["In", "4b", 0.5, 0, 0.25], ["Sb", "8j", 0.2201, 0.4003, 0]], "relaxed_in": "r²SCAN+rVV10", "starting_structure": "a calculated one, made by putting other elements into a structure from the Materials Project or the Crystallography Open Database and relaxing it with the learned potential PET-OMat"}, "ground_state": {"method": "r²SCAN+rVV10", "program": "dft", "energy_above_hull_meV_per_atom": 0, "magnetic_order": "none"}, "notes_on_the_results": {"notes": ["Without the coupling, neither edge is a threefold level that lies clear of the other bands, so no split-off energy is given."]}, "run_times": {"this_property": ["r²SCAN single point, 2 runs (12 atoms): 14 s (32 k-points) and 25 s (96 k-points) on 4 vCPUs (Intel Xeon).", "r²SCAN single point with band energies, 2 runs (12 atoms, 32 k-points): 26 s (bands at 26 k-points) and 29 s (bands at 30 k-points) on 4 vCPUs (Intel Xeon).", "r²SCAN+SOC single point with band energies (12 atoms, 32 k-points, with a search for the band edges over many further k-points): 18 s on 16 vCPUs (Intel Xeon).", "Together these used 11 vCPU-minutes."]}}